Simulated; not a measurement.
{"formula": "Hf11Ni4Zn9", "space_group": "Cmmm", "property": "relaxed structure and formation energy", "method": {"name": "r²SCAN", "program": "dft", "known_error": "On alloys and other crystals with few anions or none in our tests, it missed measured formation enthalpies by 0.05 eV per atom and volumes by 1.5% on average. Its competing phases and elements may have used any of our builds. Put on one zero, their energies agreed within 0.13 meV per atom in nine of ten, but about one magnetic run in fifty ended in another state."}, "notes": ["A learned potential took the relaxation's first steps, and DFT finished it. No distortion of lower symmetry was looked for, except any that an order of spins or orbitals brings, so the crystal may be unstable against one.", "The values with spin–orbit coupling rest on a further run, with no atom moved and the spins started along c. All the others leave it out.", "The hull is built from a list of measured and predicted phases of these elements, in the same method. Most of those were relaxed by a learned potential and then loosely by DFT, which in a few left the potential's cell as it was.", "In our tests the cohesive energies of 22 transition metals missed by 0.4 eV per atom on average, and a compound carries its elements' errors in proportion.", "The states at the Fermi level are averaged over about 0.1 eV.", "A label such as Hf1 counts that element's sites, in the structure's order.", "The formation energy is relative to hcp Hf, ferromagnetic fcc Ni and hcp Zn.", "Our list of phases has no other structure of this formula, so none was compared.", "r²SCAN can give a metal moments that are too large, or that the real one lacks, and can choose the wrong order."], "caution": "Some of these results are doubtful; see the notes after them.", "values": {"formation_energy_eV_per_atom": -0.339, "energy_above_hull_meV_per_atom": 3, "cohesive_energy_eV_per_atom": 4.58, "band_gap_eV": 0.0, "states_at_fermi_level_per_eV_per_atom": 0.47, "unenhanced_sommerfeld_coefficient_mJ_per_K2_per_mol_of_atoms": 1.11, "density_g_per_cm3": 11.4, "volume_Å3_per_atom": 16.92, "magnetic_order": "antiferromagnetic", "kind_of_order_is_decided_in_this_method": false, "net_moment_μB_per_formula_unit": 0.0, "formation_energy_with_spin_orbit_eV_per_atom": -0.34, "band_gap_with_spin_orbit_eV": 0.0, "states_at_fermi_level_with_spin_orbit_per_eV_per_atom": 0.49, "dimensions_of_bonding": 3, "is_polar": false, "nearest_neighbours_Å": {"Hf–Ni": 2.54, "Zn–Zn": 2.69, "Ni–Zn": 2.7, "Hf–Zn": 2.8}, "neighbours": {"Hf1": "8 Zn at 2.80 Å and 4 Hf (2 at 3.19 and 2 at 3.26 Å) [cuboctahedron]", "Hf2 and Hf4": "4 Ni at 2.61 Å, 6 Zn at 2.94 to 3.03 Å and 4 Hf at 3.26 to 3.43 Å", "Hf3": "8 Zn (4 at 2.87 and 4 at 3.05 Å) and 5 Hf (2 at 3.07, 1 at 3.19 and 2 at 3.26 Å)", "Hf5": "2 Ni at 2.54 Å (80° apart), 6 Zn (2 at 2.82, 2 at 2.88 and 2 at 2.99 Å) and 6 Hf at 3.07 to 3.43 Å", "Ni": "6 Hf (2 at 2.54 and 4 at 2.61 Å) and 3 Zn (1 at 2.70, 1 at 2.71 and 1 at 2.76 Å)", "Zn1": "4 Ni at 2.76 Å, 8 Hf (4 at 3.02 and 4 at 3.03 Å) and 2 Zn at 3.26 Å", "Zn2 and Zn3": "3 Zn (1 at 2.69 to 2.74 and 2 at 3.26 Å), 1 Ni at 2.70 to 2.71 Å and 8 Hf at 2.80 to 3.05 Å"}, "shortest_distances_of_other_pairs_Å": {"Ni–Ni": 3.26}, "lowest_mixture_of_other_formulas": [{"formula": "Hf6Zn7", "space_group": "R-3m", "share_of_atoms": 0.542, "formation_energy_eV_per_atom": -0.256, "structure_is_from": "OQMD"}, {"formula": "HfNi", "space_group": "Cmcm", "share_of_atoms": 0.333, "formation_energy_eV_per_atom": -0.5, "structure_is_from": "the Materials Project"}, {"formula": "HfZn2", "space_group": "Fd-3m", "share_of_atoms": 0.125, "formation_energy_eV_per_atom": -0.288, "structure_is_from": "the Materials Project"}], "energy_above_that_mixture_meV_per_atom": 3}, "structure": {"cell": {"a": 12.82, "b": 19.447, "c": 3.257}, "sites": [["Hf", "2a", 0, 0, 0], ["Hf", "4g", 0.3014, 0, 0], ["Hf", "4i", 0, 0.1641, 0], ["Hf", "4i", 0, 0.3687, 0], ["Hf", "8p", 0.2393, 0.1703, 0], ["Ni", "8q", 0.1522, 0.3998, 0.5], ["Zn", "2c", 0.5, 0, 0.5], ["Zn", "8q", 0.105, 0.2639, 0.5], ["Zn", "8q", 0.1425, 0.0704, 0.5]], "relaxed_in": "r²SCAN", "before_relaxation": {"source": "a calculated one from the Alexandria database", "space_group": "Cmmm", "cell": {"a": 12.95, "b": 19.543, "c": 3.281}, "sites": [["Hf", "2a", 0, 0, 0], ["Hf", "4g", 0.3023, 0, 0], ["Hf", "4i", 0, 0.1628, 0], ["Hf", "4i", 0, 0.3682, 0], ["Hf", "8p", 0.2406, 0.1703, 0], ["Ni", "8q", 0.1514, 0.3996, 0.5], ["Zn", "2c", 0.5, 0, 0.5], ["Zn", "8q", 0.1048, 0.2625, 0.5], ["Zn", "8q", 0.1421, 0.0707, 0.5]]}}, "notes_on_the_results": {"notes": ["The relaxed crystal is itself among the listed phases, one from Alexandria.", "The magnetic order is undecided, since the lowest states are too close to rank with confidence."]}, "run_times": {"relaxation_and_ground_state": ["The learned potential PET-OMat, first guess at the structure, which DFT may not use (24 atoms): 15 s on 4 vCPUs (AMD EPYC).", "r²SCAN single point, 15 runs: from 45 s (24 atoms, 99 k-points, light settings) to 22 min (48 atoms, 48 k-points, spin-polarised, light settings) on 4 vCPUs, summing to 76 min.", "r²SCAN single point, 6 runs (spin-polarised): from 56 s (48 atoms, 48 k-points, light settings) to 8.1 min (48 atoms, 72 k-points, light settings) on 16 vCPUs, summing to 18 min.", "r²SCAN single point (48 atoms, 128 k-points, spin-polarised): 12 s on one H100 GPU.", "r²SCAN relaxation (24 atoms, 108 k-points, spin-polarised, 5 steps): 4.2 min on 4 vCPUs (Intel Xeon 6975P-C).", "r²SCAN single point with band energies (48 atoms, 128 k-points, bands at 107 k-points, spin-polarised): 7.1 min on 16 vCPUs (Intel Xeon 6975P-C).", "r²SCAN single point with density of states (48 atoms, 24 k-points, 192-point k-mesh for the density of states, spin-polarised): 9 s on one H100 GPU.", "r²SCAN+SOC single point with density of states (48 atoms, 24 k-points, 192-point k-mesh for the density of states): 9.2 min on 16 vCPUs (AMD EPYC 9R45).", "Together these used 14 vCPU-hours and 21 s of an H100."]}}